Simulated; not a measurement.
{"formula": "ZrIrGa", "space_group": "Pnma", "property": "Bader charges", "method": {"name": "r²SCAN, with Bader's analysis of the density", "program": "our DFT code", "known_error": "In our tests on over 100 crystals, our DFT code's and VASP's mean charges of an element differed by 0.01 e in the median, and by about 0.3 e at most, in perchlorates, where our DFT code's match a calculation with all the electrons."}, "notes": ["A Bader charge is not an oxidation state: in a salt it's usually smaller, and in an alloy it also counts how the atoms share the space.", "Our own script averages the atoms' charges, and gives any maximum of the density on a bond between two like atoms of a non-metal or metalloid to those atoms.", "Electrons between the atoms, as in an electride, count as an atom's unless the density has a maximum there.", "The values leave out spin–orbit coupling."], "structure": {"cell": {"a": 6.463, "b": 4.29, "c": 7.459}, "sites": [["Zr", "4c", 0.0133, 0.25, 0.187], ["Ir", "4c", 0.2527, 0.25, 0.8981], ["Ga", "4c", 0.1539, 0.25, 0.5695]], "relaxed_in": "r²SCAN", "starting_structure": "a calculated one from the Alexandria database"}, "values": {"mean_charges_e": {"Zr": 1.71, "Ir": -1.91, "Ga": 0.2}, "mean_basin_volumes_Å3": {"Zr": 13.6, "Ir": 24.3, "Ga": 13.8}}, "ground_state": {"method": "r²SCAN", "program": "our DFT code", "energy_above_hull_meV_per_atom": 21, "magnetic_order": "none"}, "notes_on_the_results": {"notes": ["The remaining notes are on the crystal's structure and ground state.", "The crystal lies 21 meV per atom above another structure of this formula, one built by analogy with a form of ZrRhGa, in space group P-62m."]}, "run_times": {"this_property": ["Our DFT code, r²SCAN single point with Bader charges (12 atoms, 432 k-points): 20 s on 16 vCPUs (Intel Xeon)."]}}